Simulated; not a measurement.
{"material": "amorphous Sr₀.₆Ca₀.₄O₁ on GaN", "family": "amorphous insulators on GaN and silicon carbide", "design": {"channel": "GaN", "host": "Sr", "guest": "Ca", "share": 0.4, "nitrogen": 0}, "what": "one periodic stack of partly crystallised Sr₀.₆Ca₀.₄O₁ and GaN(0001), with two interfaces", "formula": "Ca22Ga120Sr33H18N120O64", "method": "Quenched from the melt with the learned potential PET-MAD, and partly relaxed in r²SCAN with the channel's inner planes held. The barriers use this stack's line-up, HSE06 edges for the channel, and dielectric-dependent PBE0 edges for the vibrating glass. The channel is two mirrored halves, whose backs are capped with hydrogen and face each other across a gap.", "check_against_measurements": {"summary": "Barriers for holes were compared with 18 photoemission values from three groups, mostly of simple oxides on GaN. A change of insulator within one group's values was 0.63 eV off, against 1.03 eV for predicting no change, but among the metal oxides alone it was hardly better than predicting no change. Barriers for electrons failed the same check (1.6 eV off, no better than no change), and oxynitrides, the interface's own dipole and the other properties are unchecked.", "properties": {"barrier for holes": {"bar": "missed, with an error in a change of 0.63 eV, where 0.5 was allowed and predicting no change gives 1.03", "least_change_taken_as_resolved": "0.65 eV"}}, "failed": {"barrier for electrons": "an error in a change of 1.63 eV, against a bar of 0.50 and 1.60 for predicting no change"}}, "known_limit": "Against 12 measured cases on GaN and SiC, ten of this method's conduction edges were within about 0.8 eV, as often high as low. MgO's was about 3 eV too low, and that of an oxide of Al and Ti 1.5 eV too high. So a change in the barrier for electrons between insulators was no better than predicting none.", "caveats": ["By our own rule, a cell is partly crystallised if its cations' strongest Bragg peak is over half a perfect crystal's. Glassy ones have 0.15 to 0.4 of it, and some lie between.", "The hybrid's gaps of these glasses can miss those of real films by about 2 eV either way. Silica's is 9.9 eV against a measured 8.9 (Afanas'ev and Stesmans, 2000), and MgO's barriers on GaN are 2.3 eV for holes and 0.1 for electrons, against a measured 1.2 and 2.8 (Supardan and colleagues, 2019)."], "quench_ps": 13.8, "partly_crystallised": true, "strongest_bragg_peak_of_the_cations": 0.599, "barriers_ev": {"electrons": 1.809, "holes": -0.696}, "r2scan_gap_at_one_k_point_ev": 0.31, "largest_force_left_ev_angstrom": 0.09, "structure_from_learned_potential": {"lattice_angstrom": [[9.567, 5.524, 0.0], [-9.567, 5.524, 0.0], [0.0, 0.0, 55.571]], "sites_fractional": [["Ga", 0.0009, 0.4912, 0.5058], ["Ga", 0.1852, 0.8293, 0.505], ["Ga", 0.0053, 0.0145, 0.5086], ["Ga", 0.1674, 0.3343, 0.4983], ["Ga", 0.3289, 0.6823, 0.5042], ["Ga", 0.3388, 0.164, 0.5072], ["Ga", 0.4874, 0.4941, 0.507], ["Ga", 0.6785, 0.8289, 0.5073], ["Ga", 0.5043, 0.0016, 0.499], ["Ga", 0.6673, 0.3479, 0.5068], ["Ga", 0.8352, 0.6654, 0.4999], ["Ga", 0.8184, 0.1568, 0.5075], ["N", 0.1568, 0.6578, 0.4913], ["N", 0.3351, 0.999, 0.492], ["N", 0.1746, 0.1686, 0.4936], ["N", 0.3297, 0.5109, 0.4931], ["N", 0.5109, 0.8345, 0.4939], ["N", 0.4962, 0.334, 0.4939], ["N", 0.6626, 0.6575, 0.4934], ["N", 0.835, 0.999, 0.4943], ["N", 0.665, 0.177, 0.4931], ["N", 0.8399, 0.5008, 0.4928], ["N", 0.0095, 0.839, 0.498], ["N", 0.9912, 0.3201, 0.4934], ["Ga", 0.1648, 0.6649, 0.4572], ["Ga", 0.3327, 0.0007, 0.4572], ["Ga", 0.1679, 0.1648, 0.458], ["Ga", 0.335, 0.5029, 0.4576], ["Ga", 0.5021, 0.8321, 0.4578], ["Ga", 0.4996, 0.3332, 0.459], ["Ga", 0.6642, 0.6653, 0.458], ["Ga", 0.8335, 0.0003, 0.4592], ["Ga", 0.6685, 0.1702, 0.4579], ["Ga", 0.834, 0.4982, 0.4577], ["Ga", 0.0027, 0.8359, 0.4586], ["Ga", 0.9968, 0.3315, 0.4579], ["N", 0.0, 0.5, 0.4466], ["N", 0.1667, 0.8333, 0.4466], ["N", 0.0, 0.0, 0.4466], ["N", 0.1667, 0.3333, 0.4466], ["N", 0.3333, 0.6667, 0.4466], ["N", 0.3333, 0.1667, 0.4466], ["N", 0.5, 0.5, 0.4466], ["N", 0.6667, 0.8333, 0.4466], ["N", 0.5, 0.0, 0.4466], ["N", 0.6667, 0.3333, 0.4466], ["N", 0.8333, 0.6667, 0.4466], ["N", 0.8333, 0.1667, 0.4466], ["Ga", 0.0, 0.5, 0.4114], ["Ga", 0.1667, 0.8333, 0.4114], ["Ga", 0.0, 0.0, 0.4114], ["Ga", 0.1667, 0.3333, 0.4114], ["Ga", 0.3333, 0.6667, 0.4114], ["Ga", 0.3333, 0.1667, 0.4114], ["Ga", 0.5, 0.5, 0.4114], ["Ga", 0.6667, 0.8333, 0.4114], ["Ga", 0.5, 0.0, 0.4114], ["Ga", 0.6667, 0.3333, 0.4114], ["Ga", 0.8333, 0.6667, 0.4114], ["Ga", 0.8333, 0.1667, 0.4114], ["N", 0.1667, 0.6667, 0.3999], ["N", 0.3333, 1.0, 0.3999], ["N", 0.1667, 0.1667, 0.3999], ["N", 0.3333, 0.5, 0.3999], ["N", 0.5, 0.8333, 0.3999], ["N", 0.5, 0.3333, 0.3999], ["N", 0.6667, 0.6667, 0.3999], ["N", 0.8333, 1.0, 0.3999], ["N", 0.6667, 0.1667, 0.3999], ["N", 0.8333, 0.5, 0.3999], ["N", 0.0, 0.8333, 0.3999], ["N", 1.0, 0.3333, 0.3999], ["Ga", 0.1667, 0.6667, 0.3647], ["Ga", 0.3333, 1.0, 0.3647], ["Ga", 0.1667, 0.1667, 0.3647], ["Ga", 0.3333, 0.5, 0.3647], ["Ga", 0.5, 0.8333, 0.3647], ["Ga", 0.5, 0.3333, 0.3647], ["Ga", 0.6667, 0.6667, 0.3647], ["Ga", 0.8333, 1.0, 0.3647], ["Ga", 0.6667, 0.1667, 0.3647], ["Ga", 0.8333, 0.5, 0.3647], ["Ga", 0.0, 0.8333, 0.3647], ["Ga", 1.0, 0.3333, 0.3647], ["N", 0.0, 0.5, 0.3532], ["N", 0.1667, 0.8333, 0.3532], ["N", 0.0, 0.0, 0.3532], ["N", 0.1667, 0.3333, 0.3532], ["N", 0.3333, 0.6667, 0.3532], ["N", 0.3333, 0.1667, 0.3532], ["N", 0.5, 0.5, 0.3532], ["N", 0.6667, 0.8333, 0.3532], ["N", 0.5, 0.0, 0.3532], ["N", 0.6667, 0.3333, 0.3532], ["N", 0.8333, 0.6667, 0.3532], ["N", 0.8333, 0.1667, 0.3532], ["Ga", 0.0, 0.5, 0.318], ["Ga", 0.1667, 0.8333, 0.318], ["Ga", 0.0, 0.0, 0.318], ["Ga", 0.1667, 0.3333, 0.318], ["Ga", 0.3333, 0.6667, 0.318], ["Ga", 0.3333, 0.1667, 0.318], ["Ga", 0.5, 0.5, 0.318], ["Ga", 0.6667, 0.8333, 0.318], ["Ga", 0.5, 0.0, 0.318], ["Ga", 0.6667, 0.3333, 0.318], ["Ga", 0.8333, 0.6667, 0.318], ["Ga", 0.8333, 0.1667, 0.318], ["N", 0.1667, 0.6667, 0.3064], ["N", 0.3333, 1.0, 0.3064], ["N", 0.1667, 0.1667, 0.3064], ["N", 0.3333, 0.5, 0.3064], ["N", 0.5, 0.8333, 0.3064], ["N", 0.5, 0.3333, 0.3064], ["N", 0.6667, 0.6667, 0.3064], ["N", 0.8333, 1.0, 0.3064], ["N", 0.6667, 0.1667, 0.3064], ["N", 0.8333, 0.5, 0.3064], ["N", 0.0, 0.8333, 0.3064], ["N", 1.0, 0.3333, 0.3064], ["H", 0.3333, 1.0, 0.2881], ["H", 0.1667, 0.1667, 0.2881], ["H", 0.3333, 0.5, 0.2881], ["H", 0.5, 0.8333, 0.2881], ["H", 0.6667, 0.6667, 0.2881], ["H", 0.6667, 0.1667, 0.2881], ["H", 0.8333, 0.5, 0.2881], ["H", 0.0, 0.8333, 0.2881], ["H", 1.0, 0.3333, 0.2881], ["Ga", 0.0104, 0.4936, 0.9988], ["Ga", 0.1604, 0.8253, 0.9972], ["Ga", 0.0087, 0.0121, 0.9988], ["Ga", 0.1673, 0.3349, 0.0061], ["Ga", 0.3384, 0.6762, 0.9985], ["Ga", 0.3437, 0.1629, 0.9978], ["Ga", 0.4883, 0.4878, 0.9978], ["Ga", 0.6748, 0.8319, 0.9973], ["Ga", 0.496, 0.0021, 0.01], ["Ga", 0.6703, 0.3374, 0.9968], ["Ga", 0.8362, 0.6652, 0.0052], ["Ga", 0.8266, 0.1573, 0.9982], ["N", 0.1686, 0.6661, 0.0112], ["N", 0.3226, 0.99, 0.0128], ["N", 0.1798, 0.1718, 0.0118], ["N", 0.3336, 0.5072, 0.0118], ["N", 0.5103, 0.8382, 0.0118], ["N", 0.5043, 0.3326, 0.0109], ["N", 0.6626, 0.6594, 0.0096], ["N", 0.8354, 0.997, 0.011], ["N", 0.6671, 0.1707, 0.0116], ["N", 0.8424, 0.4997, 0.0107], ["N", 0.0002, 0.8382, 0.0109], ["N", 0.9925, 0.3206, 0.0125], ["Ga", 0.1671, 0.6671, 0.046], ["Ga", 0.3283, 0.9988, 0.0477], ["Ga", 0.1685, 0.1658, 0.047], ["Ga", 0.335, 0.5026, 0.0471], ["Ga", 0.5014, 0.8308, 0.0473], ["Ga", 0.5006, 0.333, 0.0457], ["Ga", 0.6645, 0.6657, 0.0463], ["Ga", 0.8336, 0.9996, 0.046], ["Ga", 0.6706, 0.171, 0.0472], ["Ga", 0.8345, 0.4982, 0.0466], ["Ga", 0.0019, 0.8357, 0.0467], ["Ga", 0.9977, 0.3318, 0.0474], ["N", 0.0, 0.5, 0.0583], ["N", 0.1667, 0.8333, 0.0583], ["N", 0.0, 0.0, 0.0583], ["N", 0.1667, 0.3333, 0.0583], ["N", 0.3333, 0.6667, 0.0583], ["N", 0.3333, 0.1667, 0.0583], ["N", 0.5, 0.5, 0.0583], ["N", 0.6667, 0.8333, 0.0583], ["N", 0.5, 0.0, 0.0583], ["N", 0.6667, 0.3333, 0.0583], ["N", 0.8333, 0.6667, 0.0583], ["N", 0.8333, 0.1667, 0.0583], ["Ga", 0.0, 0.5, 0.0935], ["Ga", 0.1667, 0.8333, 0.0935], ["Ga", 0.0, 0.0, 0.0935], ["Ga", 0.1667, 0.3333, 0.0935], ["Ga", 0.3333, 0.6667, 0.0935], ["Ga", 0.3333, 0.1667, 0.0935], ["Ga", 0.5, 0.5, 0.0935], ["Ga", 0.6667, 0.8333, 0.0935], ["Ga", 0.5, 0.0, 0.0935], ["Ga", 0.6667, 0.3333, 0.0935], ["Ga", 0.8333, 0.6667, 0.0935], ["Ga", 0.8333, 0.1667, 0.0935], ["N", 0.1667, 0.6667, 0.105], ["N", 0.3333, 1.0, 0.105], ["N", 0.1667, 0.1667, 0.105], ["N", 0.3333, 0.5, 0.105], ["N", 0.5, 0.8333, 0.105], ["N", 0.5, 0.3333, 0.105], ["N", 0.6667, 0.6667, 0.105], ["N", 0.8333, 1.0, 0.105], ["N", 0.6667, 0.1667, 0.105], ["N", 0.8333, 0.5, 0.105], ["N", 0.0, 0.8333, 0.105], ["N", 1.0, 0.3333, 0.105], ["Ga", 0.1667, 0.6667, 0.1402], ["Ga", 0.3333, 1.0, 0.1402], ["Ga", 0.1667, 0.1667, 0.1402], ["Ga", 0.3333, 0.5, 0.1402], ["Ga", 0.5, 0.8333, 0.1402], ["Ga", 0.5, 0.3333, 0.1402], ["Ga", 0.6667, 0.6667, 0.1402], ["Ga", 0.8333, 1.0, 0.1402], ["Ga", 0.6667, 0.1667, 0.1402], ["Ga", 0.8333, 0.5, 0.1402], ["Ga", 0.0, 0.8333, 0.1402], ["Ga", 1.0, 0.3333, 0.1402], ["N", 0.0, 0.5, 0.1517], ["N", 0.1667, 0.8333, 0.1517], ["N", 0.0, 0.0, 0.1517], ["N", 0.1667, 0.3333, 0.1517], ["N", 0.3333, 0.6667, 0.1517], ["N", 0.3333, 0.1667, 0.1517], ["N", 0.5, 0.5, 0.1517], ["N", 0.6667, 0.8333, 0.1517], ["N", 0.5, 0.0, 0.1517], ["N", 0.6667, 0.3333, 0.1517], ["N", 0.8333, 0.6667, 0.1517], ["N", 0.8333, 0.1667, 0.1517], ["Ga", 0.0, 0.5, 0.1869], ["Ga", 0.1667, 0.8333, 0.1869], ["Ga", 0.0, 0.0, 0.1869], ["Ga", 0.1667, 0.3333, 0.1869], ["Ga", 0.3333, 0.6667, 0.1869], ["Ga", 0.3333, 0.1667, 0.1869], ["Ga", 0.5, 0.5, 0.1869], ["Ga", 0.6667, 0.8333, 0.1869], ["Ga", 0.5, 0.0, 0.1869], ["Ga", 0.6667, 0.3333, 0.1869], ["Ga", 0.8333, 0.6667, 0.1869], ["Ga", 0.8333, 0.1667, 0.1869], ["N", 0.1667, 0.6667, 0.1985], ["N", 0.3333, 1.0, 0.1985], ["N", 0.1667, 0.1667, 0.1985], ["N", 0.3333, 0.5, 0.1985], ["N", 0.5, 0.8333, 0.1985], ["N", 0.5, 0.3333, 0.1985], ["N", 0.6667, 0.6667, 0.1985], ["N", 0.8333, 1.0, 0.1985], ["N", 0.6667, 0.1667, 0.1985], ["N", 0.8333, 0.5, 0.1985], ["N", 0.0, 0.8333, 0.1985], ["N", 1.0, 0.3333, 0.1985], ["H", 0.3333, 1.0, 0.2168], ["H", 0.1667, 0.1667, 0.2168], ["H", 0.3333, 0.5, 0.2168], ["H", 0.5, 0.8333, 0.2168], ["H", 0.6667, 0.6667, 0.2168], ["H", 0.6667, 0.1667, 0.2168], ["H", 0.8333, 0.5, 0.2168], ["H", 0.0, 0.8333, 0.2168], ["H", 1.0, 0.3333, 0.2168], ["O", 0.0251, 0.4689, 0.5373], ["Sr", 0.1429, 0.3297, 0.5611], ["O", 0.3279, 0.4265, 0.7459], ["O", 0.6244, 0.56, 0.9237], ["O", 0.2827, 0.2428, 0.5839], ["O", 0.483, 0.3367, 0.6392], ["Sr", 0.2389, 0.8687, 0.7647], ["O", 0.9235, 0.2423, 0.5832], ["O", 0.9184, 0.8657, 0.5844], ["O", 0.6051, 0.568, 0.5867], ["O", 0.3839, 0.4694, 0.6925], ["O", 0.3673, 0.1027, 0.7389], ["O", 0.8207, 0.3405, 0.6392], ["Ca", 0.8721, 0.0101, 0.9416], ["Sr", 0.2313, 0.2068, 0.769], ["Sr", 0.1402, 0.3297, 0.7145], ["O", 0.0474, 0.1208, 0.6848], ["O", 0.9191, 0.5663, 0.5849], ["Ca", 0.4495, 0.6408, 0.7246], ["O", 0.2554, 0.9006, 0.5854], ["O", 0.2776, 0.5433, 0.9241], ["Sr", 0.1878, 0.3172, 0.945], ["Sr", 0.6012, 0.8677, 0.769], ["O", 0.1604, 0.9931, 0.6398], ["Ca", 0.8173, 0.3384, 0.5607], ["Sr", 0.0857, 0.0826, 0.8909], ["Ca", 0.7998, 0.6626, 0.564], ["Sr", 0.8044, 0.6754, 0.7172], ["Sr", 0.7181, 0.118, 0.6122], ["O", 0.2666, 0.1882, 0.9203], ["O", 0.7427, 0.8002, 0.6859], ["Ca", 0.8104, 0.3438, 0.7145], ["Ca", 0.9329, 0.5676, 0.6636], ["O", 0.372, 0.7994, 0.6925], ["Ca", 0.7245, 0.7965, 0.6137], ["O", 0.1479, 0.6771, 0.6378], ["O", 0.7012, 0.4127, 0.7454], ["Sr", 0.6016, 0.5688, 0.6645], ["O", 0.0265, 0.4466, 0.6893], ["Ca", 0.8249, 0.0043, 0.563], ["O", 0.9837, 0.2239, 0.916], ["Sr", 0.2047, 0.5197, 0.7737], ["O", 0.6691, 0.8342, 0.9639], ["Ca", 0.1742, 0.6461, 0.9458], ["Sr", 0.1414, 0.6636, 0.7146], ["O", 0.0694, 0.019, 0.8466], ["Sr", 0.554, 0.1935, 0.7676], ["Ca", 0.5959, 0.2289, 0.664], ["O", 0.3742, 0.1225, 0.9676], ["Sr", 0.4797, 0.3378, 0.7166], ["O", 0.4863, 0.0094, 0.6389], ["Ca", 0.5534, 0.9509, 0.9611], ["Sr", 0.8038, 0.991, 0.7146], ["O", 0.3766, 0.122, 0.6866], ["Sr", 0.2677, 0.5675, 0.6652], ["Sr", 0.3725, 0.1174, 0.6134], ["O", 0.4147, 0.4633, 0.5373], ["O", 0.3059, 0.7974, 0.529], ["O", 0.6005, 0.8982, 0.5858], ["Ca", 0.2594, 0.8962, 0.6636], ["Sr", 0.4872, 0.0188, 0.5596], ["O", 0.6981, 0.3643, 0.9649], ["O", 0.8287, 0.6835, 0.6367], ["Sr", 0.3778, 0.7897, 0.6133], ["Ca", 0.1706, 0.0005, 0.9454], ["O", 0.353, 0.7388, 0.7506], ["Ca", 0.1546, 0.0288, 0.5671], ["O", 0.7125, 0.449, 0.6894], ["O", 0.6688, 0.7709, 0.7377], ["O", 0.74, 0.1202, 0.5375], ["O", 0.9929, 0.5453, 0.9175], ["Sr", 0.8645, 0.334, 0.942], ["Ca", 0.2501, 0.2112, 0.6608], ["O", 0.0264, 0.7559, 0.7399], ["O", 0.3534, 0.1257, 0.5385], ["Sr", 0.5016, 0.3267, 0.9388], ["Sr", 0.9625, 0.1181, 0.8223], ["Ca", 0.4858, 0.3358, 0.561], ["O", 0.7763, 0.1235, 0.9664], ["O", 0.0312, 0.115, 0.7393], ["O", 0.7755, 0.0253, 0.7963], ["O", 0.0576, 0.4566, 0.9692], ["Sr", 0.1066, 0.4533, 0.8962], ["Ca", 0.495, 0.6311, 0.9417], ["Sr", 0.8626, 0.6673, 0.9249], ["O", 0.0461, 0.7813, 0.6864], ["O", 0.0432, 0.073, 0.9678], ["Ca", 0.4855, 0.0151, 0.7133], ["O", 0.2615, 0.5618, 0.5853], ["Ca", 0.9394, 0.2256, 0.6617], ["O", 0.3762, 0.7396, 0.9675], ["Sr", 0.9025, 0.1925, 0.7654], ["Sr", 0.7099, 0.4509, 0.6129], ["O", 0.9724, 0.9112, 0.9203], ["Sr", 0.139, 0.9969, 0.7136], ["Sr", 0.5988, 0.8963, 0.6647], ["O", 0.1008, 0.285, 0.7931], ["O", 0.5965, 0.2286, 0.5848], ["O", 0.7012, 0.1292, 0.6908], ["Sr", 0.1645, 0.9095, 0.8221], ["O", 0.7081, 0.7984, 0.5385], ["O", 0.4912, 0.6784, 0.6376], ["Sr", 0.3684, 0.4429, 0.6133], ["O", 0.0054, 0.4378, 0.7458], ["O", 0.0916, 0.6961, 0.7935], ["Ca", 0.0379, 0.7921, 0.6133], ["O", 0.3152, 0.0636, 0.7929], ["Sr", 0.0395, 0.4424, 0.6136], ["Ca", 0.9229, 0.5711, 0.765], ["Sr", 0.4949, 0.6706, 0.563], ["O", 0.6922, 0.4198, 0.5373], ["O", 0.4214, 0.447, 0.9672], ["O", 0.1184, 0.7969, 0.9654], ["O", 0.1601, 0.3543, 0.6418], ["O", 0.0286, 0.0806, 0.5394], ["Ca", 0.9369, 0.9041, 0.6607], ["O", 0.6579, 0.0787, 0.7451], ["Sr", 0.1445, 0.6676, 0.564], ["O", 0.8064, 0.9977, 0.6393]]}, "structure_after_r2scan": {"lattice_angstrom": [[9.567, 5.524, 0.0], [-9.567, 5.524, 0.0], [0.0, 0.0, 55.571]], "sites_fractional": [["Ga", 0.0057, 0.4973, 0.5055], ["Ga", 0.1818, 0.8332, 0.5046], ["Ga", 0.0047, 0.0171, 0.5091], ["Ga", 0.1659, 0.3321, 0.4997], ["Ga", 0.3318, 0.6842, 0.504], ["Ga", 0.3412, 0.1699, 0.5069], ["Ga", 0.4899, 0.5035, 0.5071], ["Ga", 0.6824, 0.8335, 0.5071], ["Ga", 0.4946, 0.9949, 0.5013], ["Ga", 0.6711, 0.3543, 0.505], ["Ga", 0.8189, 0.6432, 0.5064], ["Ga", 0.8197, 0.1639, 0.5077], ["N", 0.162, 0.6642, 0.4914], ["N", 0.3328, 0.003, 0.492], ["N", 0.175, 0.1687, 0.4932], ["N", 0.3269, 0.5093, 0.4931], ["N", 0.5124, 0.8358, 0.4936], ["N", 0.4988, 0.341, 0.494], ["N", 0.6644, 0.6615, 0.4937], ["N", 0.8368, 0.0056, 0.4943], ["N", 0.6581, 0.1733, 0.4939], ["N", 0.8442, 0.4991, 0.4915], ["N", 0.0004, 0.8319, 0.4999], ["N", 0.9935, 0.3246, 0.4937], ["Ga", 0.1653, 0.6655, 0.4574], ["Ga", 0.3328, 0.0011, 0.4575], ["Ga", 0.1678, 0.165, 0.4582], ["Ga", 0.3343, 0.5024, 0.4579], ["Ga", 0.5028, 0.833, 0.4581], ["Ga", 0.4997, 0.3343, 0.459], ["Ga", 0.666, 0.6658, 0.4589], ["Ga", 0.8338, 0.0011, 0.4594], ["Ga", 0.6668, 0.1692, 0.4586], ["Ga", 0.835, 0.5001, 0.4576], ["Ga", 0.9992, 0.8328, 0.4601], ["Ga", 0.9972, 0.3319, 0.4583], ["N", 0.0, 0.5, 0.4466], ["N", 0.1667, 0.8333, 0.4466], ["N", 0.0, 0.0, 0.4466], ["N", 0.1667, 0.3333, 0.4466], ["N", 0.3333, 0.6667, 0.4466], ["N", 0.3333, 0.1667, 0.4466], ["N", 0.5, 0.5, 0.4466], ["N", 0.6667, 0.8333, 0.4466], ["N", 0.5, 0.0, 0.4466], ["N", 0.6667, 0.3333, 0.4466], ["N", 0.8333, 0.6667, 0.4466], ["N", 0.8333, 0.1667, 0.4466], ["Ga", 0.0, 0.5, 0.4114], ["Ga", 0.1667, 0.8333, 0.4114], ["Ga", 0.0, 0.0, 0.4114], ["Ga", 0.1667, 0.3333, 0.4114], ["Ga", 0.3333, 0.6667, 0.4114], ["Ga", 0.3333, 0.1667, 0.4114], ["Ga", 0.5, 0.5, 0.4114], ["Ga", 0.6667, 0.8333, 0.4114], ["Ga", 0.5, 0.0, 0.4114], ["Ga", 0.6667, 0.3333, 0.4114], ["Ga", 0.8333, 0.6667, 0.4114], ["Ga", 0.8333, 0.1667, 0.4114], ["N", 0.1667, 0.6667, 0.3999], ["N", 0.3333, 1.0, 0.3999], ["N", 0.1667, 0.1667, 0.3999], ["N", 0.3333, 0.5, 0.3999], ["N", 0.5, 0.8333, 0.3999], ["N", 0.5, 0.3333, 0.3999], ["N", 0.6667, 0.6667, 0.3999], ["N", 0.8333, 1.0, 0.3999], ["N", 0.6667, 0.1667, 0.3999], ["N", 0.8333, 0.5, 0.3999], ["N", 0.0, 0.8333, 0.3999], ["N", 1.0, 0.3333, 0.3999], ["Ga", 0.1667, 0.6667, 0.3647], ["Ga", 0.3333, 1.0, 0.3647], ["Ga", 0.1667, 0.1667, 0.3647], ["Ga", 0.3333, 0.5, 0.3647], ["Ga", 0.5, 0.8333, 0.3647], ["Ga", 0.5, 0.3333, 0.3647], ["Ga", 0.6667, 0.6667, 0.3647], ["Ga", 0.8333, 1.0, 0.3647], ["Ga", 0.6667, 0.1667, 0.3647], ["Ga", 0.8333, 0.5, 0.3647], ["Ga", 0.0, 0.8333, 0.3647], ["Ga", 1.0, 0.3333, 0.3647], ["N", 0.0, 0.5, 0.3532], ["N", 0.1667, 0.8333, 0.3532], ["N", 0.0, 0.0, 0.3532], ["N", 0.1667, 0.3333, 0.3532], ["N", 0.3333, 0.6667, 0.3532], ["N", 0.3333, 0.1667, 0.3532], ["N", 0.5, 0.5, 0.3532], ["N", 0.6667, 0.8333, 0.3532], ["N", 0.5, 0.0, 0.3532], ["N", 0.6667, 0.3333, 0.3532], ["N", 0.8333, 0.6667, 0.3532], ["N", 0.8333, 0.1667, 0.3532], ["Ga", 0.0, 0.5, 0.318], ["Ga", 0.1667, 0.8333, 0.318], ["Ga", 0.0, 0.0, 0.318], ["Ga", 0.1667, 0.3333, 0.318], ["Ga", 0.3333, 0.6667, 0.318], ["Ga", 0.3333, 0.1667, 0.318], ["Ga", 0.5, 0.5, 0.318], ["Ga", 0.6667, 0.8333, 0.318], ["Ga", 0.5, 0.0, 0.318], ["Ga", 0.6667, 0.3333, 0.318], ["Ga", 0.8333, 0.6667, 0.318], ["Ga", 0.8333, 0.1667, 0.318], ["N", 0.1667, 0.6667, 0.3064], ["N", 0.3333, 1.0, 0.3064], ["N", 0.1667, 0.1667, 0.3064], ["N", 0.3333, 0.5, 0.3064], ["N", 0.5, 0.8333, 0.3064], ["N", 0.5, 0.3333, 0.3064], ["N", 0.6667, 0.6667, 0.3064], ["N", 0.8333, 1.0, 0.3064], ["N", 0.6667, 0.1667, 0.3064], ["N", 0.8333, 0.5, 0.3064], ["N", 0.0, 0.8333, 0.3064], ["N", 1.0, 0.3333, 0.3064], ["H", 0.3333, 1.0, 0.2881], ["H", 0.1667, 0.1667, 0.2881], ["H", 0.3333, 0.5, 0.2881], ["H", 0.5, 0.8333, 0.2881], ["H", 0.6667, 0.6667, 0.2881], ["H", 0.6667, 0.1667, 0.2881], ["H", 0.8333, 0.5, 0.2881], ["H", 0.0, 0.8333, 0.2881], ["H", 1.0, 0.3333, 0.2881], ["Ga", 0.0081, 0.4932, 0.9986], ["Ga", 0.1598, 0.8251, 0.9973], ["Ga", 0.0069, 0.0114, 0.9989], ["Ga", 0.1671, 0.3345, 0.0054], ["Ga", 0.3358, 0.6748, 0.9982], ["Ga", 0.3424, 0.1616, 0.9977], ["Ga", 0.486, 0.4868, 0.9978], ["Ga", 0.6726, 0.8315, 0.9972], ["Ga", 0.4951, 0.0036, 0.0098], ["Ga", 0.6684, 0.3369, 0.9969], ["Ga", 0.835, 0.6648, 0.0044], ["Ga", 0.8246, 0.1569, 0.9981], ["N", 0.1668, 0.665, 0.0112], ["N", 0.3215, 0.9896, 0.013], ["N", 0.1786, 0.1714, 0.0117], ["N", 0.3322, 0.507, 0.0119], ["N", 0.508, 0.8386, 0.0114], ["N", 0.5023, 0.332, 0.011], ["N", 0.6613, 0.6591, 0.0096], ["N", 0.8335, 0.9965, 0.011], ["N", 0.6666, 0.171, 0.0119], ["N", 0.8409, 0.4999, 0.0107], ["N", 0.999, 0.8376, 0.0108], ["N", 0.9922, 0.3204, 0.0122], ["Ga", 0.1668, 0.6669, 0.0459], ["Ga", 0.328, 0.9987, 0.0477], ["Ga", 0.1686, 0.1662, 0.0468], ["Ga", 0.3345, 0.5024, 0.0469], ["Ga", 0.5011, 0.8309, 0.047], ["Ga", 0.5003, 0.333, 0.0457], ["Ga", 0.6644, 0.6655, 0.0461], ["Ga", 0.8334, 0.9996, 0.0459], ["Ga", 0.6705, 0.1711, 0.0472], ["Ga", 0.8345, 0.4985, 0.0464], ["Ga", 0.0015, 0.8355, 0.0464], ["Ga", 0.9977, 0.3317, 0.0471], ["N", 0.0, 0.5, 0.0583], ["N", 0.1667, 0.8333, 0.0583], ["N", 0.0, 0.0, 0.0583], ["N", 0.1667, 0.3333, 0.0583], ["N", 0.3333, 0.6667, 0.0583], ["N", 0.3333, 0.1667, 0.0583], ["N", 0.5, 0.5, 0.0583], ["N", 0.6667, 0.8333, 0.0583], ["N", 0.5, 0.0, 0.0583], ["N", 0.6667, 0.3333, 0.0583], ["N", 0.8333, 0.6667, 0.0583], ["N", 0.8333, 0.1667, 0.0583], ["Ga", 0.0, 0.5, 0.0935], ["Ga", 0.1667, 0.8333, 0.0935], ["Ga", 0.0, 0.0, 0.0935], ["Ga", 0.1667, 0.3333, 0.0935], ["Ga", 0.3333, 0.6667, 0.0935], ["Ga", 0.3333, 0.1667, 0.0935], ["Ga", 0.5, 0.5, 0.0935], ["Ga", 0.6667, 0.8333, 0.0935], ["Ga", 0.5, 0.0, 0.0935], ["Ga", 0.6667, 0.3333, 0.0935], ["Ga", 0.8333, 0.6667, 0.0935], ["Ga", 0.8333, 0.1667, 0.0935], ["N", 0.1667, 0.6667, 0.105], ["N", 0.3333, 1.0, 0.105], ["N", 0.1667, 0.1667, 0.105], ["N", 0.3333, 0.5, 0.105], ["N", 0.5, 0.8333, 0.105], ["N", 0.5, 0.3333, 0.105], ["N", 0.6667, 0.6667, 0.105], ["N", 0.8333, 1.0, 0.105], ["N", 0.6667, 0.1667, 0.105], ["N", 0.8333, 0.5, 0.105], ["N", 0.0, 0.8333, 0.105], ["N", 1.0, 0.3333, 0.105], ["Ga", 0.1667, 0.6667, 0.1402], ["Ga", 0.3333, 1.0, 0.1402], ["Ga", 0.1667, 0.1667, 0.1402], ["Ga", 0.3333, 0.5, 0.1402], ["Ga", 0.5, 0.8333, 0.1402], ["Ga", 0.5, 0.3333, 0.1402], ["Ga", 0.6667, 0.6667, 0.1402], ["Ga", 0.8333, 1.0, 0.1402], ["Ga", 0.6667, 0.1667, 0.1402], ["Ga", 0.8333, 0.5, 0.1402], ["Ga", 0.0, 0.8333, 0.1402], ["Ga", 1.0, 0.3333, 0.1402], ["N", 0.0, 0.5, 0.1517], ["N", 0.1667, 0.8333, 0.1517], ["N", 0.0, 0.0, 0.1517], ["N", 0.1667, 0.3333, 0.1517], ["N", 0.3333, 0.6667, 0.1517], ["N", 0.3333, 0.1667, 0.1517], ["N", 0.5, 0.5, 0.1517], ["N", 0.6667, 0.8333, 0.1517], ["N", 0.5, 0.0, 0.1517], ["N", 0.6667, 0.3333, 0.1517], ["N", 0.8333, 0.6667, 0.1517], ["N", 0.8333, 0.1667, 0.1517], ["Ga", 0.0, 0.5, 0.1869], ["Ga", 0.1667, 0.8333, 0.1869], ["Ga", 0.0, 0.0, 0.1869], ["Ga", 0.1667, 0.3333, 0.1869], ["Ga", 0.3333, 0.6667, 0.1869], ["Ga", 0.3333, 0.1667, 0.1869], ["Ga", 0.5, 0.5, 0.1869], ["Ga", 0.6667, 0.8333, 0.1869], ["Ga", 0.5, 0.0, 0.1869], ["Ga", 0.6667, 0.3333, 0.1869], ["Ga", 0.8333, 0.6667, 0.1869], ["Ga", 0.8333, 0.1667, 0.1869], ["N", 0.1667, 0.6667, 0.1985], ["N", 0.3333, 1.0, 0.1985], ["N", 0.1667, 0.1667, 0.1985], ["N", 0.3333, 0.5, 0.1985], ["N", 0.5, 0.8333, 0.1985], ["N", 0.5, 0.3333, 0.1985], ["N", 0.6667, 0.6667, 0.1985], ["N", 0.8333, 1.0, 0.1985], ["N", 0.6667, 0.1667, 0.1985], ["N", 0.8333, 0.5, 0.1985], ["N", 0.0, 0.8333, 0.1985], ["N", 1.0, 0.3333, 0.1985], ["H", 0.3333, 1.0, 0.2168], ["H", 0.1667, 0.1667, 0.2168], ["H", 0.3333, 0.5, 0.2168], ["H", 0.5, 0.8333, 0.2168], ["H", 0.6667, 0.6667, 0.2168], ["H", 0.6667, 0.1667, 0.2168], ["H", 0.8333, 0.5, 0.2168], ["H", 0.0, 0.8333, 0.2168], ["H", 1.0, 0.3333, 0.2168], ["O", 0.0395, 0.4961, 0.5373], ["Sr", 0.1547, 0.364, 0.562], ["O", 0.3349, 0.4622, 0.7464], ["O", 0.6187, 0.5577, 0.9247], ["O", 0.2969, 0.2769, 0.5836], ["O", 0.4957, 0.3733, 0.6389], ["Sr", 0.2502, 0.9069, 0.7651], ["O", 0.9357, 0.2786, 0.5835], ["O", 0.9336, 0.9036, 0.5842], ["O", 0.6126, 0.5963, 0.5864], ["O", 0.3954, 0.5065, 0.6928], ["O", 0.3762, 0.1395, 0.7394], ["O", 0.8325, 0.3765, 0.6392], ["Ca", 0.8671, 0.0065, 0.9417], ["Sr", 0.239, 0.2435, 0.7698], ["Sr", 0.1494, 0.3675, 0.7155], ["O", 0.0585, 0.1578, 0.6852], ["O", 0.9293, 0.5969, 0.5839], ["Ca", 0.4585, 0.6765, 0.7257], ["O", 0.2692, 0.9356, 0.5852], ["O", 0.2698, 0.5404, 0.9233], ["Sr", 0.1801, 0.3167, 0.9443], ["Sr", 0.6114, 0.9098, 0.7694], ["O", 0.1734, 0.0307, 0.6398], ["Ca", 0.8347, 0.3749, 0.5614], ["Sr", 0.0812, 0.0852, 0.8906], ["Ca", 0.8118, 0.7003, 0.5649], ["Sr", 0.8127, 0.7118, 0.7182], ["Sr", 0.7328, 0.1543, 0.6131], ["O", 0.2617, 0.1887, 0.9215], ["O", 0.7546, 0.8374, 0.6862], ["Ca", 0.8205, 0.3817, 0.7149], ["Ca", 0.9441, 0.6059, 0.6644], ["O", 0.3816, 0.8385, 0.6923], ["Ca", 0.7348, 0.8339, 0.6149], ["O", 0.1593, 0.715, 0.6376], ["O", 0.7135, 0.4503, 0.7456], ["Sr", 0.6132, 0.606, 0.6653], ["O", 0.0376, 0.4851, 0.6894], ["Ca", 0.836, 0.0352, 0.5634], ["O", 0.9759, 0.2229, 0.9166], ["Sr", 0.216, 0.558, 0.7744], ["O", 0.664, 0.8314, 0.9639], ["Ca", 0.1671, 0.6426, 0.945], ["Sr", 0.152, 0.7019, 0.7151], ["O", 0.0665, 0.0433, 0.8481], ["Sr", 0.5639, 0.232, 0.7678], ["Ca", 0.6083, 0.2668, 0.6643], ["O", 0.3737, 0.1171, 0.968], ["Sr", 0.4891, 0.3738, 0.7168], ["O", 0.5001, 0.0476, 0.6383], ["Ca", 0.5462, 0.9467, 0.9611], ["Sr", 0.8134, 0.0282, 0.7155], ["O", 0.3892, 0.1598, 0.6866], ["Sr", 0.2788, 0.604, 0.6661], ["Sr", 0.3839, 0.1536, 0.6141], ["O", 0.4235, 0.4929, 0.5375], ["O", 0.3241, 0.8206, 0.528], ["O", 0.615, 0.9325, 0.5859], ["Ca", 0.2707, 0.9343, 0.6644], ["Sr", 0.5013, 0.0518, 0.5611], ["O", 0.6939, 0.3634, 0.9653], ["O", 0.8407, 0.7213, 0.6366], ["Sr", 0.3892, 0.8255, 0.6142], ["Ca", 0.1652, 0.9989, 0.9454], ["O", 0.3639, 0.7763, 0.7514], ["Ca", 0.167, 0.061, 0.5672], ["O", 0.7231, 0.4862, 0.6896], ["O", 0.6777, 0.8091, 0.7383], ["O", 0.7564, 0.1553, 0.5383], ["O", 0.9864, 0.5412, 0.917], ["Sr", 0.8578, 0.3326, 0.9418], ["Ca", 0.2605, 0.2481, 0.6615], ["O", 0.0366, 0.7935, 0.7405], ["O", 0.3697, 0.1536, 0.5386], ["Sr", 0.4963, 0.3254, 0.9393], ["Sr", 0.9685, 0.1516, 0.8224], ["Ca", 0.4962, 0.3713, 0.5616], ["O", 0.7699, 0.1204, 0.9665], ["O", 0.0387, 0.154, 0.7402], ["O", 0.7795, 0.0715, 0.7973], ["O", 0.0509, 0.4559, 0.9689], ["Sr", 0.0968, 0.4478, 0.895], ["Ca", 0.487, 0.6265, 0.9415], ["Sr", 0.8549, 0.6649, 0.9206], ["O", 0.0578, 0.8201, 0.6866], ["O", 0.0392, 0.072, 0.9679], ["Ca", 0.4968, 0.0543, 0.7134], ["O", 0.272, 0.5954, 0.5854], ["Ca", 0.9494, 0.2641, 0.6629], ["O", 0.3705, 0.7333, 0.967], ["Sr", 0.9114, 0.235, 0.7661], ["Sr", 0.723, 0.4886, 0.6133], ["O", 0.9682, 0.9095, 0.9207], ["Sr", 0.1484, 0.0342, 0.7145], ["Sr", 0.6104, 0.9337, 0.6656], ["O", 0.1093, 0.3228, 0.7941], ["O", 0.6141, 0.2714, 0.5829], ["O", 0.713, 0.1668, 0.6906], ["Sr", 0.1627, 0.9382, 0.8213], ["O", 0.7184, 0.8237, 0.5387], ["O", 0.5039, 0.7153, 0.6375], ["Sr", 0.3809, 0.4788, 0.6141], ["O", 0.0184, 0.4781, 0.7461], ["O", 0.101, 0.7318, 0.7942], ["Ca", 0.0515, 0.8315, 0.6144], ["O", 0.3179, 0.0977, 0.7936], ["Sr", 0.0522, 0.4795, 0.6146], ["Ca", 0.9334, 0.6078, 0.7653], ["Sr", 0.505, 0.7029, 0.5635], ["O", 0.7242, 0.4975, 0.5319], ["O", 0.4123, 0.4421, 0.9677], ["O", 0.1198, 0.7972, 0.9656], ["O", 0.1727, 0.3929, 0.6421], ["O", 0.0385, 0.1069, 0.5383], ["Ca", 0.9481, 0.9414, 0.6616], ["O", 0.669, 0.119, 0.745], ["Sr", 0.1565, 0.701, 0.5642], ["O", 0.8164, 0.0327, 0.6396]]}, "definitions": "The barrier for holes is the channel's valence edge less the insulator's, and that for electrons is the insulator's conduction edge less the channel's. By our own rule, the glass's valence edge passes over one filled level for every 20 anions, which in oxides usually puts it 0.2 to 0.7 eV under the highest, and with nitrogen can put it further. Its conduction edge passes over up to as many empty levels that are spread over fewer than ten atoms.", "run_times": ["r²SCAN and HSE06 on the channel's crystal (4 atoms): 11 s on 16 vCPUs (Intel Xeon).", "melt, quench and vibrations of the glass with PET-MAD, 6 runs (104 atoms): 2,603 to 2,677 s each on 4 vCPUs (AMD EPYC).", "r²SCAN relaxation of the glass in the DFT code, 6 runs (104 atoms): 153 to 1,244 s each on 16 vCPUs (AMD EPYC, Intel Xeon).", "levels of the glass in the DFT code, once with HSE06 and twice with dielectric-dependent PBE0, 6 runs (104 atoms): 295 to 1,127 s each on 16 vCPUs (AMD EPYC, Intel Xeon).", "melt and quench of the insulator on the channel with PET-MAD, 10 runs (287 atoms): 1,364 to 3,311 s each on 16 vCPUs (AMD EPYC).", "r²SCAN relaxation of the stack in the DFT code, 10 runs (377 atoms): 478 to 1,811 s each on 16 vCPUs (AMD EPYC, Intel Xeon)."]}